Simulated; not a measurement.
{"formula": "Ni2TaGa", "space_group": "Fm-3m", "property": "surface energy and work function", "of": {"face": "(1 1 1)", "termination": "half a plane of Ga, with Ni at 0.86 Å beneath it as cut"}, "method": {"name": "r²SCAN on a slab", "program": "dft", "known_error": "In our r²SCAN tests, work functions were 0.2 eV too low on average and up to 0.7 (37 faces of 16 crystals), and five elements' mean surface energies within 21% of measurement; compounds' are untested."}, "notes": ["The slab has no spin, so any moment that Ni would take up at the face is left out.", "The surface stress is rough: in our test on one face of a metal, it went from 0.8 to 1.9 N/m with the mesh and the thickness.", "The cut leaves half of one plane on each side, and a face that ends in a whole plane can have very different values.", "The cut breaks 26.3 Ni–Ga (2.56 Å), 19.8 Ni–Ni (2.96 Å), 19.8 Ta–Ga (2.96 Å) and 13.2 Ni–Ta (2.56 Å) bonds per nm², for the two new faces together.", "The slab is bare and stoichiometric. A learned potential (PET-OMat) chose its cut and starting positions, from which r²SCAN relaxed it. A reconstruction may have been missed, and no other thickness was tried.", "The values leave out spin–orbit coupling.", "The remaining notes are on the crystal's structure and ground state.", "A real form can lie above another if it is made at high pressure or temperature. DFT can also misrank two forms, as r²SCAN puts rutile above anatase, and hcp Co above bcc."], "values": {"surface_energy_J_per_m2": 2.1, "work_function_eV": 4.88, "tensile_surface_stress_averaged_over_directions_N_per_m": 1.7, "outer_atoms_move_out_from_slab_middle_A": {"Ga": -0.25}}, "structure": {"cell": {"a": 5.922}, "sites": [["Ni", "8c", 0.25, 0.25, 0.25], ["Ta", "4a", 0, 0, 0], ["Ga", "4b", 0.5, 0.5, 0.5]], "relaxed_in": "r²SCAN", "starting_structure": "a measured one from the Crystallography Open Database", "slab": {"atoms": 40, "thickness_A": 17.1, "surface_cell": {"a": 4.19, "b": 7.25, "gamma": 90.0}}}, "ground_state": {"method": "r²SCAN", "program": "dft", "energy_above_hull_meV_per_atom": 37, "magnetic_order": "none"}, "notes_on_the_results": {"notes": ["Another cut of this face gives 2.26 J/m², as the mean of its two sides.", "The remaining notes are on the crystal's structure and ground state.", "The crystal lies 37 meV per atom above another structure of this formula, one from Alexandria in space group P6_3/mmc."]}, "run_times": {"this_property": ["The learned potential PET-OMat, first guess at the structure, which DFT may not use (4 atoms): 9 s on 4 vCPUs (AMD EPYC).", "The learned potential PET-OMat, screening and relaxations of candidate slabs, 3 runs (at most 112 atoms): from 31 s (1 face) to 93 s (7 faces) on 16 vCPUs (AMD EPYC), summing to 2.8 min.", "r²SCAN relaxation in a fixed cell, 5 runs (cell with vacuum): from 17 s (20 atoms, 81 k-points, 5 steps) to 73 s (40 atoms, 45 k-points, 6 steps) on 16 vCPUs (AMD EPYC), summing to 3.6 min.", "r²SCAN single point, 6 runs: from 21 s (20 atoms, 169 k-points, cell with vacuum) to 66 s (40 atoms, 104 k-points, cell with vacuum) on 16 vCPUs (AMD EPYC), summing to 4.0 min.", "r²SCAN single point, 4 runs: from 26 s (4 atoms, 3,211 k-points) to 89 s (8 atoms, 1,976 k-points) on 4 vCPUs (AMD EPYC), summing to 3.4 min.", "Together these used 3.0 vCPU-hours.", "These runs were for 5 cuts of its faces together."]}}